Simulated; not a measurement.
{"formula": "SrHfVO5", "space_group": "C2/c", "property": "Bader charges", "method": {"name": "r²SCAN+U (U = 1 eV on V), with Bader's analysis of the density", "program": "our DFT code", "known_error": "In our tests on over 100 crystals, our DFT code's and VASP's mean charges of an element differed by 0.01 e in the median, and by about 0.3 e at most, in perchlorates, where our DFT code's match a calculation with all the electrons."}, "notes": ["Sites are numbered by element in the order of the structure's list, and are given only where an element's atoms differ by 0.05 e or more.", "A Bader charge is not an oxidation state: in a salt it's usually smaller, and in an alloy it also counts how the atoms share the space.", "Our own script averages the atoms' charges, and gives any maximum of the density on a bond between two like atoms of a non-metal or metalloid to those atoms.", "The values leave out spin–orbit coupling.", "The remaining notes are on the crystal's structure and ground state.", "r²SCAN+U can choose the wrong magnetic order, or give one to a crystal that really has none.", "A U can give moments to a compound with one d electron that really has none, as it does the metal SrVO₃, and VO₂, whose ions really pair."], "caution": "The crystal's structure or ground state is in some doubt; see the notes after the results.", "structure": {"cell": {"a": 6.863, "b": 9.468, "c": 7.537, "beta": 112.28}, "sites": [["Sr", "4e", 0, 0.3279, 0.25], ["Hf", "4a", 0, 0, 0], ["V", "4e", 0, 0.6792, 0.25], ["O", "4e", 0, 0.0733, 0.25], ["O", "8f", 0.0953, 0.2053, 0.61], ["O", "8f", 0.1785, 0.4412, 0.915]], "relaxed_in": "r²SCAN+U (U = 1 eV on V)", "starting_structure": "a calculated one from the Alexandria database"}, "values": {"mean_charges_e": {"Sr": 1.66, "Hf": 2.73, "V": 2.12, "O": -1.3}, "charges_of_unlike_sites_e": {"O1": -1.38, "O2": -1.3, "O3": -1.27}, "mean_basin_volumes_Å3": {"Sr": 17.1, "Hf": 10.0, "V": 8.6, "O": 15.5}}, "ground_state": {"method": "r²SCAN+U", "program": "our DFT code", "energy_above_hull_meV_per_atom": 66, "magnetic_order": "ferromagnetic", "kind_of_order_is_decided_in_this_method": false}, "notes_on_the_results": {"notes": ["The remaining notes are on the crystal's structure and ground state.", "The magnetic order is undecided, since the lowest states are too close to rank with confidence.", "The gap depends on the order: in r²SCAN+U and on the same k-points, another state, with opposed spins and no net moment, has a gap that is 0.31 eV wider."]}, "run_times": {"this_property": ["Our DFT code, r²SCAN+U single point with Bader charges (16 atoms, 180 k-points, spin-polarised): 49 s on 16 vCPUs (AMD EPYC)."]}}